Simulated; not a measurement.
{"formula": "Ba3SrTa2O9", "space_group": "P-3m1", "property": "point defect", "of": {"defect": "O vacancy", "site": ["O", "6i", 0.1781, 0.8219, 0.7001]}, "method": {"name": "r²SCAN supercell at one k-point, searched from several starting structures in PBEsol, corrected for its size, and set against HSE06's band edges", "program": "VASP 6.6.1, with our DFT code for the band edges and the permittivity, and pydefect 0.10.1 for the correction", "known_error": "Seven anion vacancies' levels were 0.6 eV from measured ones on average; formation energies were 0.5 eV off for Schottky and Frenkel pairs, nearly all in halides, and a like calculation of neutral oxygen vacancies was 0.8 eV off."}, "notes": ["Charges from +2 to 0 were calculated, in a supercell of 60 atoms whose images lie 9.6 Å apart. There, at one mean-value k-point, away from Γ, VASP relaxed six defect structures with PBEsol, and then, with r²SCAN, the best at each charge that the defect held. A relaxation stops, often at its first step in the second functional, once it is predicted to gain under 4 meV more in the first or 8 meV in the second, and that gain is counted. One that runs out of steps may have up to 50 meV left. The size correction (after Kumagai and Oba) uses a static permittivity taken as 27 to over 200 by axis. In our DFT code's perturbation theory with r²SCAN a polar vibration is imaginary, at 55i cm⁻¹, so the crystal has no static permittivity of its own, and that vibration is taken as real and very soft. Of two sites it is on the one that is lowest at a charge of +2, by 0.27 eV in PBEsol. Its other charges were started only there, and on another site its levels may differ.", "The band edges are HSE06's, by our DFT code, 4.9 eV apart. Aligned by the mean electrostatic potential, HSE06's valence-band top lies 0.72 eV below r²SCAN's, and its conduction-band bottom 0.29 eV above r²SCAN's, whose gap is 3.94 eV with the supercell's settings. These values leave out spin–orbit coupling, which narrows the ground state's gap by 0.11 eV. Unless it is said below, a deep level stays put while those edges move, so its depth changes by that edge's shift.", "The remaining notes are on the crystal's structure and ground state.", "In a wide-gap oxide of Ti, V, Nb, Ta, Mo or W, the gap in r²SCAN is typically 0 to 15% below the measured edge of absorption, by our tests.", "With spin–orbit coupling a gap in r²SCAN is usually too narrow, so it needn't be nearer the real one than the gap without."], "caution": "Some of these results are doubtful; see the notes after them.", "values": {"stable_charges": null, "transition_levels": null, "formation_energy_with_fermi_level_at_valence_band_top_eV": null, "formation_energy_with_fermi_level_in_mid_gap_eV": null}, "structure": {"cell": {"a": 5.962, "c": 7.571}, "sites": [["Ba", "1a", 0, 0, 0], ["Ba", "2d", "1/3", "2/3", 0.3108], ["Sr", "1b", 0, 0, 0.5], ["Ta", "2d", "1/3", "2/3", 0.8354], ["O", "3e", 0.5, 0, 0], ["O", "6i", 0.1781, 0.8219, 0.7001]], "relaxed_in": "r²SCAN", "starting_structure": "a calculated one from the Materials Project"}, "ground_state": {"method": "r²SCAN", "program": "our DFT code", "energy_above_hull_meV_per_atom": 0, "magnetic_order": "none"}, "notes_on_the_results": {"notes": ["By its imaginary polar vibration the perfect crystal would distort at 0 K, and these numbers are for the undistorted form.", "The defect's levels aren't settled, since the perfect crystal itself gains by the distortion that the defect sets off.", "What follows is what came out all the same, and none of it is settled. Started from the distortion around one of the defect's states, the perfect supercell falls by 0.26 eV in PBEsol, and each state's energy may hold a gain of that kind. As the Fermi level rises through the gap, the defect's charge goes from +2 to +1, then 0. (+2/+1) lies 4.03 eV above the valence-band top and 0.92 eV below the conduction-band bottom. (+1/0) lies 4.38 eV above the valence-band top and 0.57 eV below the conduction-band bottom.", "At a charge of +2, its nearest Ta (at first 1.90 Å away) moves about 0.05 Å outwards. At a charge of +1, with one unpaired electron and 43% of the atoms' spin on one Ta, its nearest Ta (at first 1.90 Å away) moves about 0.05 Å inwards. At a charge of 0, its nearest Ta (at first 1.90 Å away) moves about 0.1 Å inwards.", "Formation energy, not settled: −2.31 eV with the Fermi level in mid-gap (−7.25 eV at the valence-band top and 1.15 eV at the conduction-band bottom), under the conditions of growth that favour the defect most, with a chemical potential, counted from the element at 0 K, of −5.24 eV for O, in equilibrium with elemental Ta, solid Ba₄Sr₂Ta₂O₁₁ from our own calculations and solid Ba₄Ta₂O₉ from the Materials Project. Under the conditions that favour it least, it costs 4.14 eV more. Where the energy is below zero, the defect would form until it had moved the Fermi level.", "At a charge of +1 the defect can capture a hole from the valence-band top, which frees 4.03 eV. Its luminescence isn't settled, since its levels aren't, so these numbers are only for information. The atoms then move, by 4.6 amu^½ Å in mass-weighted distance, and give 1.33 eV to phonons, so the emission peaks at 2.70 eV. Of that relaxation, 0.45 eV is the correction for the cell's size, mostly for the ions' polarisation beyond it. The motion and its forces are only those within the cell. By the forces that set off that motion, the phonons' mean energy is 50 meV, and so the Huang–Rhys factor is 27. That makes the band 0.61 eV wide at half its height in the cold, and 0.70 eV at 300 K. The two states' parabolas cross 1.4 eV up, which is the classical barrier to capture without light. Any error in HSE06's gap passes into these energies.", "No run was made at a negative charge, since the search stops where PBEsol shows no level of the defect's own for more electrons, so such a state isn't ruled out.", "Another form of this crystal is 2 meV per atom lower, so this one may be unstable to a distortion that this supercell can't hold."]}, "run_times": {"this_property": ["Our DFT code, r²SCAN single point (15 atoms, 48 k-points): 7 s on 4 vCPUs (AMD EPYC).", "Our DFT code, HSE06 single point with band energies (15 atoms, 36 k-points, bands at 1 k-point): 33 s on 16 vCPUs (AMD EPYC).", "Our DFT code, r²SCAN single point with band energies (15 atoms, 100 k-points, bands at 4 k-points): 10 s on 4 vCPUs (AMD EPYC).", "Our DFT code, r²SCAN DFPT Γ-point phonons, permittivity and Born charges with their ground state (15 atoms, 48 k-points, further k-points of its own for the field's response): 25 s on 16 vCPUs (AMD EPYC).", "pydefect, finite-size charge corrections, 9 runs: 3 to 4 s each on 4 vCPUs, summing to 33 s.", "Its runs, timed or not, include those on the perfect crystal, and any on an element, but not those behind its hull of competing phases."]}}